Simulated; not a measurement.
{"formula": "YBi2O4Cl", "space_group": "P4/mmm", "property": "lattice thermal conductivity", "of": {"temperature_K": 600}, "method": {"name": "the phonons' Boltzmann equation with three-phonon, four-phonon and isotope scattering, and wave-like tunnelling between branches, on forces from r²SCAN", "program": "The DFT code, phono3py 4.13 and FourPhonon 1.3, with our own scripts for the force constants", "known_error": "In our test of r²SCAN near 300 K on 7 crystals with such strongly damped phonons, it was typically a factor of 1.4 from the measured value, and mostly too low."}, "notes": ["The conductivity is a mean over directions, for the perfect lattice as it is at 0 K, whether or not that survives to this temperature.", "The force constants were fitted to the forces in 90 randomly displaced supercells, with Born charges found by perturbation theory with r²SCAN.", "The strongest bonds set the cubic forces' share, which says little of a loosely held atom.", "The carriers' medians are weighted by the heat that each mode carries, and that of the free path needn't be the product of the other two. These medians follow whichever modes still carry the heat, so more scattering can raise them.", "The carriers' speed along a direction is only its part that way, and the figures that name no direction are of the mean.", "Branches are counted from the lowest at each wavevector.", "The phonons' mesh has 1,183 wavevectors, and a listed mode's share of the heat is that of all its equivalent wavevectors together. The modes nearest Γ also stand for the longer waves that the mesh misses, so their shares, and those of the lowest frequencies, depend on the mesh.", "Tunnelling between branches is in the conductivity, and is left out of the shares of the heat and of the medians.", "The grains' walls are taken to scatter every phonon. The values by axis within one grain have the bulk crystal's tunnelling.", "Wavevectors q are in the reciprocal axes of the conventional cell.", "The vibrations are calculated without spin–orbit coupling, which can shift them with such heavy atoms.", "The remaining notes are on the crystal's structure and ground state.", "The gap in r²SCAN is typically 20 to 30% too narrow, by our tests.", "With spin–orbit coupling a gap in r²SCAN is usually too narrow, so it needn't be nearer the real one than the gap without."], "caution": "Some of these results are doubtful; see the notes after them.", "structure": {"cell": {"a": 3.86, "c": 8.981}, "sites": [["Y", "1a", 0, 0, 0], ["Bi", "2h", 0.5, 0.5, 0.2773], ["O", "4i", 0, 0.5, 0.1538], ["Cl", "1b", 0, 0, 0.5]], "relaxed_in": "r²SCAN", "starting_structure": "a measured one from the Crystallography Open Database"}, "values": {"conductivity_W_per_m_K": 3.6, "conductivity_by_axis_W_per_m_K": {"a": 5.0, "b": 5.0, "c": 0.72}, "isotopically_pure_conductivity_W_per_m_K": 3.6, "conductivity_in_100_nm_grains_W_per_m_K": 3.0, "conductivity_by_axis_within_one_100_nm_grain_W_per_m_K": {"a": 4.2, "b": 4.2, "c": 0.62}, "frequency_below_which_heat_is_carried_in_100_nm_grains_cm-1": {"50%": 73, "90%": 340}, "percent_of_heat_by_the_lowest_three_branches_in_100_nm_grains": 60, "lattice_thermal_diffusivity_mm2_per_s": 1.5, "isochoric_heat_capacity_MJ_per_m3_K": 2.37, "heat_carriers": {"median_free_path_nm": 12, "median_speed_km_per_s": 2.3, "median_lifetime_ps": 5.2, "percent_of_heat_capacity_that_carries_half_the_heat": 3.1}, "heat_carriers_along_the_best_direction": {"median_speed_km_per_s": 2.1, "median_lifetime_ps": 5.1, "percent_of_heat_capacity_that_carries_half_the_heat": 2.0}, "heat_carriers_along_the_worst_direction": {"median_speed_km_per_s": 1.3, "median_lifetime_ps": 12, "percent_of_heat_capacity_that_carries_half_the_heat": 0.26}, "frequency_below_which_heat_is_carried_cm-1": {"50%": 66, "90%": 327}, "percent_of_heat_by_frequency_cm-1": {"0 to 50": 36, "50 to 100": 39, "100 to 150": 5, "150 to 200": 4, "200 to 250": 1, "250 to 300": 2, "300 to 350": 6, "350 to 400": 3, "over 400": 4}, "percent_of_heat_by_branch": {"1": 20, "2": 26, "3": 19, "4": 7, "5": 4, "6": 1, "7 to 24": 23}, "modes_that_carry_the_most_heat": [{"branch": 2, "at": "q = (1/13, 0, 0)", "equivalent_wavevectors": 4, "frequency_cm-1": 22, "speed_km_per_s": 3.2, "lifetime_ps": 44, "percent_of_heat": 3.0}, {"branch": 3, "at": "q = (1/13, 0, 0)", "equivalent_wavevectors": 4, "frequency_cm-1": 32, "speed_km_per_s": 4.7, "lifetime_ps": 19, "percent_of_heat": 2.8}, {"branch": 3, "at": "q = (1/13, 0, 1/7)", "equivalent_wavevectors": 8, "frequency_cm-1": 34, "speed_km_per_s": 4.3, "lifetime_ps": 13, "percent_of_heat": 2.4}, {"branch": 3, "at": "q = (1/13, 1/13, 1/7)", "equivalent_wavevectors": 8, "frequency_cm-1": 50, "speed_km_per_s": 4.5, "lifetime_ps": 10, "percent_of_heat": 1.9}, {"branch": 2, "at": "q = (2/13, 1/13, 1/7)", "equivalent_wavevectors": 16, "frequency_cm-1": 39, "speed_km_per_s": 2.8, "lifetime_ps": 16, "percent_of_heat": 1.8}, {"branch": 2, "at": "q = (1/13, 0, 1/7)", "equivalent_wavevectors": 8, "frequency_cm-1": 24, "speed_km_per_s": 3.0, "lifetime_ps": 18, "percent_of_heat": 1.6}, {"branch": 3, "at": "q = (1/13, 1/13, 0)", "equivalent_wavevectors": 4, "frequency_cm-1": 50, "speed_km_per_s": 4.8, "lifetime_ps": 13, "percent_of_heat": 1.6}, {"branch": 2, "at": "q = (2/13, 1/13, 0)", "equivalent_wavevectors": 8, "frequency_cm-1": 39, "speed_km_per_s": 2.9, "lifetime_ps": 18, "percent_of_heat": 1.2}], "heat_capacity_weighted_anharmonic_linewidth_percent_of_frequency": 6.3, "cubic_forces_at_classical_thermal_displacements_percent_of_harmonic": 21, "four_phonon_percent_of_heat_carrying_phonons_scattering": 14, "tunnelling_percent_of_conductivity": 10}, "ground_state": {"method": "r²SCAN", "program": "dft", "energy_above_hull_meV_per_atom": 0, "magnetic_order": "none"}, "notes_on_the_results": {"notes": ["The conductivity would be 21% higher without four-phonon scattering, and unchanged in the relaxation-time approximation.", "Our own correction for the longest sound waves, which phono3py's mesh samples poorly, gives 6% of the conductivity.", "Tunnelling isn't calculated again for the mean values without four-phonon scattering, with one isotope of each element and in grains, but is held at 0.36 W/(m K).", "By the fitted force constants, the lowest optical mode at Γ is 57 cm⁻¹, moving the atoms mostly perpendicular to c, with 96% of its kinetic energy on Bi; and the lowest mode of the waves that double the cell, at Z, is 22 cm⁻¹, moving the atoms mostly perpendicular to c, with 77% of its kinetic energy on Bi and 14% on Y. Under 40 cm⁻¹ the fit can be off by tens of cm⁻¹, and can hide a weak instability.", "At 600 K its phonons are strongly damped. Heat then also shifts their frequencies, which is left out, and can change the value by a third or more.", "A separate calculation of its harmonic spectrum, by frozen waves, found no imaginary mode at its own wavevectors."]}, "run_times": {"this_property": ["Drawing of randomly displaced supercells: 1 s on 4 vCPUs (AMD EPYC).", "r²SCAN single point, 80 runs: from 13 s (24 atoms, 12 k-points) to 35 s (40 atoms, 10 k-points) on 4 vCPUs (AMD EPYC), summing to 33 min.", "r²SCAN single point, 14 runs: from 12 s (24 atoms, 45 k-points) to 42 s (40 atoms, 3×3×3 k-mesh) on 16 vCPUs (AMD EPYC), summing to 4.0 min.", "r²SCAN DFPT permittivity and Born charges with their ground state (8 atoms, 100 k-points, further k-points of its own for the field's response): 29 s on 4 vCPUs (AMD EPYC).", "phono3py and FourPhonon, phonon Boltzmann transport with three-phonon scattering and randomly sampled four-phonon processes, after a fit of force constants to given forces (8 atoms, 1,183 three-phonon q-points): 2.1 min on 16 vCPUs (AMD EPYC).", "Together these used 3.8 vCPU-hours."]}}